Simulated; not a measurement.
{"formula": "BaTiSi3O9", "space_group": "P-6c2", "property": "a first look at the mean thermal expansion and, from orthorhombic up, each axis's", "method": {"name": "quasi-harmonic phonons in a learned potential, starting from the crystal as relaxed in r²SCAN", "program": "the learned potential PET-OMAD", "settings": {"potential": "PET-OMAD"}, "run_in": "PET-OMAD", "by_quantity": ["bulk modulus: PET-OMAD, Reuss's bound at 300 K, on a structure that the potential relaxed and DFT didn't", "Grüneisen parameter: PET-OMAD, quasi-harmonic to first order, on a structure that the potential relaxed and DFT didn't, at 300 K", "heat capacity: PET-OMAD, quasi-harmonic to first order, at constant pressure, on a structure that the potential relaxed and DFT didn't, at 300 K", "linear thermal expansion: PET-OMAD, quasi-harmonic to first order, on a structure that the potential relaxed and DFT didn't, at 300 K; a mean over directions", "mean linear thermal expansion: PET-OMAD, quasi-harmonic to first order, on a structure that the potential relaxed and DFT didn't; a mean over directions"], "in_general": "The potential, not DFT, relaxes the crystal, whose phonons are calculated with it pulled and pushed. Grüneisen's relation gives the expansion, at the volume of 0 K. A potential's phonons can change erratically with strain. Which axis expands most is often wrong. The potential gives the forces and stresses. Our own scripts relax the crystal and take its compliance and force constants by finite differences, phonopy interpolates those, and the scripts sum over the modes.", "caveats": ["In our test PET-OMAD ranked the axes rightly for only 11 of 22 crystals. It leaves out electrons, spins, defects, melting and other changes of phase, and any anharmonicity beyond the modes' shift with strain.", "This first-order formula was chosen here over the full quasi-harmonic one because it matched measured expansions better, and this crystal may have been among those compared."]}, "caution": "Some of these results are doubtful; see the notes after them.", "values": {"mean_linear_thermal_expansion_at_300_K_by_a_learned_potential_in_10⁻⁶/K": 7.1, "mean_linear_thermal_expansion_from_300_to_1000_K_by_a_learned_potential_in_10⁻⁶/K": 8.6, "mean_Grüneisen_parameter_at_300_K_by_a_learned_potential": 1.1, "thermal_pressure_coefficient_at_300_K_by_a_learned_potential_in_MPa/K": 2.29, "Reuss_bulk_modulus_at_300_K_by_a_learned_potential_in_GPa": "105.2 (and 110.7 at 0 K without vibrations)", "heat_capacity_at_constant_pressure_at_300_K_by_a_learned_potential_in_J/(K·mol_of_atoms)": 17.0, "thermal_expansion_along_a_at_300_K_by_a_learned_potential_in_10⁻⁶/K": 11.8, "thermal_expansion_along_b_at_300_K_by_a_learned_potential_in_10⁻⁶/K": 11.8, "thermal_expansion_along_c_at_300_K_by_a_learned_potential_in_10⁻⁶/K": -2.1}, "structure": {"cell": {"a": 6.653, "c": 9.797}, "sites": [["Ba", "2a", 0, 0, 0], ["Ti", "2c", "1/3", "2/3", 0], ["Si", "6k", 0.448, 0.0443, 0.25], ["O", "6k", 0.4123, 0.2722, 0.25], ["O", "12l", 0.0969, 0.4211, 0.1131]], "relaxed_in": "r²SCAN", "starting_structure": "a measured one from the Crystallography Open Database"}, "notes_on_the_results": {"notes": ["Thermal expansion, quasi-harmonic to first order, in the learned potential PET-OMAD, which learned PBEsol. The potential itself relaxed the crystal, to 13.40 Å³ per atom, and every value here is for that structure, which DFT didn't relax. The phonons are on a dense mesh, with the crystal pulled and pushed a little. The axes are those of its cell in P-6c2, with a = 6.64 and c = 9.82 Å. The values along them are very unsure: the length of our pulls alone can part two equivalent directions by 10 × 10⁻⁶/K, as it did when hcp Zr was treated as orthorhombic. In our test PET-OMAD ranked the axes rightly for only 11 of 22 crystals. It leaves out electrons, spins, defects, melting and other changes of phase, and any anharmonicity beyond the modes' shift with strain.", "At 300 K the mean linear coefficient is 7.1 × 10⁻⁶/K: 11.8 across c and −2.1 along c. The mean coefficient is 3.9 at 100 K, 5.9 at 200 K, 7.9 at 400 K, 8.4 at 500 K, 8.9 at 700 K, 9.3 at 1000 K and 9.4 at 1300 K, and averages 8.6 from 300 to 1000 K. The modes and the stiffness are kept as at 0 K, so a real crystal's coefficient usually rises further when hot.", "At 300 K the coefficient is the mean Grüneisen parameter, 1.10, times the heat capacity, 2.08 J/(K cm³), over three times the bulk modulus, 107.0 GPa by Reuss's bound, all at the volume that zero-point motion gives at 0 K. The first two multiply to the thermal pressure coefficient, by which the pressure rises at fixed volume: 2.29 MPa/K.", "The lowest third of the modes, at 150 cm⁻¹ on average and with 55% of their kinetic energy on O, have a Grüneisen parameter of 1.51, and add 4.6 × 10⁻⁶/K to the mean coefficient. For the middle third (385 cm⁻¹, 73% on O) those are 0.73 and 1.7, and for the highest (831 cm⁻¹, 65% on O) 0.79 and 0.8.", "If the cell were held, the thermal pressure would grow by 2.61 across c and 1.35 along c, in MPa/K. The compliances that turn that into strain, at the volume of 0 K, are S₁₁ + S₁₂ = 5.60, S₁₃ = −2.11 and S₃₃ = 6.58 per TPa.", "Zero-point motion changes the static crystal's volume by +0.79%, and warming to 300 K by a further +0.41%. That takes the bulk modulus from the static crystal's 110.7 GPa to 105.2. The heat capacity at 300 K is 16.9 J/(K·mol of atoms) at constant volume, and 17.0 at constant pressure."], "on_the_method": {"caveats": ["The phonons are on a dense mesh, with the crystal pulled and pushed a little. The axes are those of its cell in P-6c2, with a = 6.64 and c = 9.82 Å. The values along them are very unsure: the length of our pulls alone can part two equivalent directions by 10 × 10⁻⁶/K, as it did when hcp Zr was treated as orthorhombic."]}}, "run_times": {"this_calculation": ["The learned potential PET-OMAD, relaxation (28 atoms): 14 s on 4 vCPUs (Intel Xeon).", "The learned potential PET-OMAD, relaxation, and quasi-harmonic phonons in supercells (28-atom unit cell): 4.9 min on 4 vCPUs (Intel Xeon).", "Together these used 20 vCPU-minutes."]}}